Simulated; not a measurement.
{"step": "Ir(C2H4)2(Cp)* → Ir(C2H4)2* + (Cp)*", "covered_by": "O*, 12 in the cell, or 7.4 a nm²", "abbreviations": {"Cp": "cyclopentadienyl, C5H5"}, "face": "Ir(111)", "about": "Part of a network of reactions for the thermal atomic layer deposition of Ir on itself. The slab was cut from the crystal at rev-vdW-DF2's lattice (a = 3.859 Å), and is 11.1 Å thick, with its lowest 67% of atoms held. In rev-vdW-DF2's tests of this slab with Cl, CO and an adatom, a finer k-mesh than the energies' moved an energy of adsorption by up to 0.02 eV (1.0%), a wider cell (where the site was the same) by 0.05 eV (2.3%), and more held layers by 0.06 eV (2.9%), where the percentages are of those energies' mean size.", "method": "Plane-wave PAW DFT in our DFT code. rev-vdW-DF2 made the structures and vibrations, from starts that learned potentials proposed, and r²SCAN+rVV10, optB88-vdW and RPBE are single points on those structures. optB88-vdW is close kin to rev-vdW-DF2, so their agreement shows little. RPBE has no dispersion, so it binds large fragments too weakly, to the slab and to each other. A star marks what is adsorbed. Energies are electronic, with no zero-point energy unless they say so. PET-MAD ran with D3 dispersion. The slab is Ir150, with its lowest 100 atoms held, in a cell of 1.61 nm² by 32.5 Å, with a dipole correction. Its k-mesh is 2×2 shifted for structures and 3×3 shifted for energies, which are extrapolated from a Gaussian smearing of 0.2 eV. Each energy had a search for lower electronic states. rev-vdW-DF2's also tested for a magnet, and the other methods have spin only where it found one. In a bond or a structure the slab's atoms are marked (s) and the layer's (l), and z is from the slab's highest atom under the layer alone. Atoms count as bonded within 1.22 times the sum of their covalent radii plus 0.1 Å, and hollows of different stacking aren't told apart. Wavenumbers are with the slab held still, so by the reduced mass the stretch of a bond to one of its atoms is too low, by up to about half where that atom is much the lighter. The layer is held still too, so the stretch of a heavy atom's bond to one of its light atoms can be several times too low. The layer's copies are spectators, and whatever the equation names is added to them. Every structure has that same count, which stay whole on the slab but are arranged anew, and its energy is taken against the layer alone, as its own search arranged it, which needn't be the lowest way. What is added can squeeze the spectators into the rest of a small cell, which can cost more than on a wide face at this coverage. Only a metal atom that is added, bare or in a complex, may bond to spectators, and not if one of its ligands is their like. Any other bond to one counts as another species, and so as another step. Whether such a layer would form, or last at a process's temperature, isn't tested here. Each reactant and product is at its lowest found, in a cell of its own with the whole layer. But Ir(C2H4)2(Cp)* was sought by landing the free molecule, so a lower form may lie behind a barrier. A path may pass through such a form, and the values still count from the given one.", "the_layer_alone_in_rev-vdW-DF2": {"copies_by_their_bonds": {"O to 3 Ir": 12}}, "search": "The learned potential PET-MAD began 32 scans, tried tops in 192 further arrangements of the spectators, and refined the lowest. Another search began from a low pose of Ir(C2H4)2(Cp)* that DFT had relaxed. DFT tried only the lowest few paths, and a lower one may exist. Moves between sites, of the spectators too, are taken to be faster than the step.", "known_errors": ["Against 15 barriers of small molecules on Ru, Rh, Ir and NiAl, derived from measurements (three are those of functionals that match molecular beams, one of them RPBE), the mean absolute error was 0.41 eV (46% of the mean size) in rev-vdW-DF2, 0.50 (55%) in r²SCAN+rVV10, 0.35 (39%) in optB88-vdW and 0.16 (18%) in RPBE. On average rev-vdW-DF2 put the 7 from the gas 0.56 eV (77%) too low, the 5 splittings on the surface 0.29 eV (31%) too low and the 3 recombinations 0.28 eV (22%) too high. In rev-vdW-DF2, 29 differences between them of over 0.2 eV (0.87 on average) were 58% off, and 86% had the right sign. So rev-vdW-DF2 missed our pass mark (0.2 eV and 25%, with differences under 50% off and 85% right in sign). RPBE met it. Trends between faces are barely tested. No measured case had a halogen, a precursor or a large ligand, or was on Mo or a silicide.", "In all 26 whole reactions that were checked against tabulated enthalpies (of metal halides, carbonyls and RuO₄), all four methods put the way from the gaseous precursor to the film too far uphill, by a mean 1.6 to 1.9 eV a molecule (47% to 57% of the mean size). Their spread doesn't show this error, and how it's shared among the steps is unknown.", "That check is of clean faces. Among spectators only two values were checked, water's binding among O on Ru and CO's barrier to burning among O on Rh (with 0.44 of a layer, against the measured 0.5), and the mean absolute error was 0.18 eV (20% of the mean size) in rev-vdW-DF2, 0.33 (37%) in r²SCAN+rVV10, 0.18 (21%) in optB88-vdW and 0.27 (30%) in RPBE. These are too few for a pass.", "A lower arrangement may exist. A fragment that is no step's reactant has seldom had such a start.", "Of 161 random states and tops on covered faces, a search twice as long from another seed found one lower by over 0.1 eV for 29 (18%), by 1.12 eV at most, and only a higher one for 25. It found one for 1 of the 2 that had none.", "In 14 random cases with no spin in the narrower cells, VASP's r²SCAN+rVV10 gave the saddles' heights over their two ends within 0.008 eV of this program's on average (1.0% of their mean size), and 0.04 eV at worst."], "outcome": "The top is a saddle that was converged on DFT's forces, with a negative curvature along its mode. DFT relaxations from its two sides gave the structures before and after it. Those could stop at 0.05 eV/Å, so either may be a shelf and no true minimum. It's the highest point of a path of several stages, not all of which DFT followed. The reactants are still whole on both sides of this saddle, so it only changes how they're bound. A further search went on from there towards the products, and its top lies 0.27 eV lower in rev-vdW-DF2.", "top_above_the_reactants_eV": {"covered": {"rev-vdW-DF2": 1.62, "r²SCAN+rVV10": 1.78, "optB88-vdW": 1.52, "RPBE": 1.63, "range": "0.26 eV, 16% of their mean size (0.26 eV without RPBE)"}}, "top_above_the_free_molecule_eV": {"covered": {"rev-vdW-DF2": 0.19, "r²SCAN+rVV10": -0.03, "optB88-vdW": -0.04, "RPBE": 1.86, "range": "1.90 eV, 358% of their mean size (0.23 eV without RPBE)", "signs": "differ"}}, "rates": {"about": "By transition-state theory, at kT/h over the highest in free energy of the top and the two sides, with no tunnelling, diffusion or count of equivalent paths. Where two fragments meet, a constant is per site, and is to be multiplied by both coverages. The adsorbate's atoms vibrate harmonically on a rigid slab, with imaginary modes and those under 50 cm⁻¹ raised to that, which understates the entropy of what is loosely bound. They leave out the layer's own vibrations and the entropy of its arrangements. The products apart have no energy here, so no rise to them is counted.", "°C": [200, 300, 400], "forward": {"rev-vdW-DF2_zero_point_change_to_the_top_eV": -0.03, "rev-vdW-DF2_prefactor_over_the_top_at_300_°C_per_s": "1.1e+13", "log10_rate_constant_per_s": {"rev-vdW-DF2": [-4.0, -1.0, 1.2], "r²SCAN+rVV10": [-5.7, -2.4, 0.0], "optB88-vdW": [-2.9, -0.1, 1.9], "RPBE": [-4.1, -1.1, 1.1], "range": [2.8, 2.3, 1.9], "range_without_RPBE": [2.8, 2.3, 1.9]}}, "from_the_gas": {"about": "Of an ideal gas that is trapped at every collision, and then either leaves or takes this step, on 15 sites a nm². It assumes a free way to where the path begins, which may be a ready hole in the layer, so the real chance may be orders of magnitude lower.", "collisions_per_site_and_s_at_10_Pa": [4600.0, 4100.0, 3800.0], "log10_chance_per_collision_if_the_way_in_is_free": {"rev-vdW-DF2": [-8.2, -7.7, -7.3], "r²SCAN+rVV10": [-5.9, -5.8, -5.7], "optB88-vdW": [-5.8, -5.7, -5.6], "RPBE": [-26.0, -22.4, -19.8], "range": [20.2, 16.7, 14.2], "range_without_RPBE": [2.4, 2.0, 1.7]}}}, "in_rev-vdW-DF2": {"apart": {"Ir(C2H4)2(Cp)*": "C to 1 Ir"}, "along_the_path": {"before": {"eV_against_the_top_on_the_structures_mesh": -1.15, "parting_Ir1–C22_Å": 2.22, "bonded": "C to 1 Ir"}, "top": {"eV_against_the_top_on_the_structures_mesh": 0.0, "parting_Ir1–C22_Å": 2.12, "bonded": "C to 1 Ir"}, "after": {"eV_against_the_top_on_the_structures_mesh": -0.69, "parting_Ir1–C22_Å": 2.23, "bonded": "C to 1 Ir; Ir to a spectator's O"}}, "at_the_top": {"bonds_to_the_slab_Å": {"C20–Ir(s)": [2.15]}, "own_bonds_Å": {"Ir1–C2": 2.09, "Ir1–C5": 2.08, "C2–C5": 1.44, "Ir1–C8": 2.15, "Ir1–C11": 2.18, "C8–C11": 1.4, "Ir1–C14": 2.33, "C14–C16": 1.46, "C16–C18": 1.36, "C18–C20": 1.5, "Ir1–C22": 2.12, "C14–C22": 1.41, "C20–C22": 1.51}, "bader_charge_e": 0.63, "bader_charges_e": {"Ir1": 0.62, "C2": -0.06, "C5": -0.06, "C8": -0.1, "C11": -0.09, "C14": -0.07, "C16": -0.03, "C18": -0.03, "C20": -0.15, "C22": -0.13}, "work_function_eV": {"the_layer_alone": 6.26, "with_it": 4.65}, "wavenumbers_cm-1": "63i 33 42 52 70 92 103 145 178 184 207 240 252 259 346 394 464 488 541 558 616 681 732 770 774 787 802 810 815 838 880 904 915 933 974 983 984 994 1005 1011 1023 1069 1095 1146 1150 1168 1185 1231 1242 1345 1381 1417 1432 1473 1492 1503 2700 3001 3009 3010 3019 3077 3079 3085 3096 3108 3108 3121 3138", "to_the_nearest_spectators_Å": ["H21–O(l) 2.15", "H19–O(l) 2.28", "H23–O(l) 2.35"], "structure_Å": "Ir1 0.00 0.00 3.78; C2 0.12 0.68 5.75; H3 1.04 0.36 6.26; H4 -0.78 0.51 6.34; C5 0.18 1.79 4.83; H6 1.13 2.31 4.64; H7 -0.70 2.42 4.67; C8 1.66 -1.33 4.13; H9 1.65 -1.71 5.16; H10 1.59 -2.09 3.35; C11 2.18 -0.06 3.84; H12 2.54 0.18 2.83; H13 2.59 0.57 4.64; C14 -2.30 0.11 4.09; H15 -2.59 0.94 4.74; C16 -2.68 -1.28 4.29; H17 -3.07 -1.69 5.23; C18 -2.43 -1.99 3.15; H19 -2.55 -3.06 3.02; C20 -1.81 -1.10 2.12; H21 -0.76 -1.48 2.01; C22 -1.84 0.26 2.77; H23 -1.79 1.21 2.24; Ir(s) -2.08 -1.23 -0.01; O(l) 0.74 -2.86 1.32; O(l) -2.12 -4.38 1.21; O(l) -3.33 2.68 1.25"}}, "notes": ["The clean face's top is no saddle.", "In RPBE the reactant lies above the free molecule at this structure, so barriers and rates from that state mean little there."], "doubts": ["The barrier to getting through the layer from the gas has no estimate here, and may be what limits this step."], "run_times": ["a search for a fragment's layers with the learned potential PET-MAD (179 atoms): 2,130 s on 16 vCPUs (AMD EPYC).", "anneals by molecular dynamics, and relaxations with a learned potential, and not DFT (162 atoms): 146 s on one shared H100.", "relaxations with a learned potential, and not DFT (162 atoms): 1 s on one shared H100.", "rev-vdW-DF2 relaxation of a slab in our DFT code, 4 runs (162 atoms): 179 to 242 s each on 16 vCPUs (AMD EPYC).", "a run of our DFT code that needed more memory, 3 runs (162 to 185 atoms): 199 to 389 s each on 16 vCPUs (AMD EPYC, Intel Xeon).", "rev-vdW-DF2 single point on a slab in our DFT code, with a search for lower electronic states, 3 runs (162 to 185 atoms): 723 to 1,091 s each on 32 vCPUs (AMD EPYC, Intel Xeon).", "a search for a fragment's poses with the learned potential PET-MAD (173 atoms): 1,392 s on 16 vCPUs (AMD EPYC).", "a search for a step's saddles with the learned potential PET-MAD, 4 runs (173 to 185 atoms): 3,758 to 12,330 s each on 16 vCPUs (AMD EPYC, Intel Xeon).", "a search for a fragment's poses among spectators with the learned potential PET-MAD (185 atoms): 853 s on 16 vCPUs (Intel Xeon).", "rev-vdW-DF2 search for a saddle and its ends in our DFT code, with the learned potential PET-MAD choosing the steps, 3 runs (185 atoms): 3,888 to 20,377 s each on 16 vCPUs (AMD EPYC, Intel Xeon).", "r²SCAN+rVV10 single point on a slab in our DFT code, with a search for lower electronic states, 2 runs (162 to 185 atoms): 934 to 968 s each on 16 vCPUs (AMD EPYC).", "optB88-vdW single point on a slab in our DFT code, with a search for lower electronic states, 2 runs (162 to 185 atoms): 267 to 351 s each on 16 vCPUs (AMD EPYC).", "RPBE single point on a slab in our DFT code, with a search for lower electronic states, 2 runs (162 to 185 atoms): 201 to 414 s each on 16 vCPUs (AMD EPYC, Intel Xeon).", "rev-vdW-DF2 single point on a slab in our DFT code, with a search for lower electronic states (162 atoms): 91 s on 16 vCPUs (AMD EPYC).", "rev-vdW-DF2 relaxation of a held top in our DFT code, with the learned potential PET-MAD choosing the steps (185 atoms): 621 s on 16 vCPUs (Intel Xeon).", "rev-vdW-DF2 force constants of an adsorbate by finite differences in our DFT code, 4 runs (185 atoms): 1,937 to 3,512 s each on 16 vCPUs (AMD EPYC, Intel Xeon)."]}